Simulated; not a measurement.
{"formula": "C9H10N4S2", "space_group": "P-1", "property": "point defect", "of": {"defect": "P on N's site", "site": ["N", "2i", 0.3879, 0.2851, 0.8668]}, "method": {"name": "r²SCAN+rVV10 supercell at one k-point, searched from several starting structures in PBEsol, corrected for its size, and set against HSE06's band edges", "program": "VASP 6.6.1, with our DFT code for the band edges and the permittivity, and pydefect 0.10.1 for the correction"}, "notes": ["An electron that might trap itself beside it wasn't sought. Only the nearest neighbours are listed, so longer bonds may be left out.", "The remaining notes are on the crystal's structure and ground state.", "In a crystal of molecules, the gap in r²SCAN+rVV10 was typically 35 to 45% narrower than by G₀W₀ in our tests."], "caution": "Some of these results are doubtful; see the notes after them.", "structure": {"cell": {"a": 6.81, "b": 9.19, "c": 9.471, "alpha": 68.49, "beta": 72.32, "gamma": 73.67}, "sites": [["C", "2i", 0.0264, 0.176, 0.4811], ["C", "2i", 0.0875, 0.7186, 0.4414], ["C", "2i", 0.1881, 0.3624, 0.0768], ["C", "2i", 0.205, 0.0777, 0.0789], ["C", "2i", 0.2578, 0.2393, 0.0133], ["C", "2i", 0.2644, 0.1551, 0.607], ["C", "2i", 0.2729, 0.6456, 0.9447], ["C", "2i", 0.3871, 0.7151, 0.8038], ["C", "2i", 0.3945, 0.4344, 0.8433], ["H", "2i", 0.0308, 0.856, 0.5962], ["H", "2i", 0.0883, 0.3717, 0.1871], ["H", "2i", 0.0948, 0.063, 0.1918], ["H", "2i", 0.1328, 0.0578, 0.0004], ["H", "2i", 0.1859, 0.6993, 0.035], ["H", "2i", 0.2437, 0.6504, 0.4458], ["H", "2i", 0.3441, -0.0162, 0.0932], ["H", "2i", 0.4147, 0.8356, 0.7585], ["H", "2i", 0.4626, 0.1632, 0.7251], ["H", "2i", 0.4306, 0.958, 0.4016], ["N", "2i", 0.2241, 0.1044, 0.5072], ["N", "2i", 0.2768, 0.4875, 0.9667], ["N", "2i", 0.3879, 0.2851, 0.8668], ["N", "2i", 0.4437, 0.1064, 0.6566], ["S", "2i", 0.0573, 0.2968, 0.6726], ["S", "2i", 0.5057, 0.5845, 0.6939]], "relaxed_in": "r²SCAN+rVV10", "starting_structure": "a measured one from the Crystallography Open Database"}, "values": {"stable_charges": null, "transition_levels": null, "formation_energy_with_fermi_level_at_valence_band_top_eV": null, "formation_energy_with_fermi_level_in_mid_gap_eV": null}, "ground_state": {"method": "r²SCAN+rVV10", "program": "our DFT code", "energy_above_hull_meV_per_atom": 216, "magnetic_order": "none"}, "notes_on_the_results": {"notes": ["Charges from +2 to −2 were calculated, in a supercell of 100 atoms whose images lie 9.8 Å apart. There, at one mean-value k-point, away from Γ, VASP relaxed 18 defect structures with PBEsol, and then, with r²SCAN+rVV10, the best at each charge that the defect held. A relaxation stops, often at its first step in the second functional, once it is predicted to gain under 4 meV more in the first or 8 meV in the second, and that gain is counted. One that runs out of steps may have up to 50 meV left. The size correction (after Kumagai and Oba) uses a static permittivity of 3.4 to 3.9 by axis. Of two sites it is on the one that is lowest at a charge of 0, by 0.82 eV in PBEsol. Its other charges were started only there, and on another site its levels may differ. Of the four sites that N has, only three were calculated.", "The band edges are HSE06's, by our DFT code, 4.2 eV apart. Aligned by the mean electrostatic potential, HSE06's valence-band top lies 0.42 eV below r²SCAN+rVV10's, and its conduction-band bottom 0.42 eV above r²SCAN+rVV10's, whose gap is 3.37 eV with the supercell's settings. Unless it is said below, a deep level stays put while those edges move, so its depth changes by that edge's shift.", "The defect's levels aren't settled, since at a charge of +2 the whole cell rearranged. Started from the same rearrangement, the perfect supercell gains nothing that matters in PBEsol, so the rearrangement is the defect's own, and reaches too far for this cell.", "The study goes on without counting those runs of the defect, so none of the numbers below is settled. That leaves no calculated state at a charge of +2, though one there may be stable. It may lie far lower, so any formation energy below may be far too high, and any charge beyond those that were calculated is a guess. The states that are counted give no level in the gap.", "At a charge of 0, it has 2 C at 1.72 to 1.77 Å, where N had 2 C at 1.32 to 1.39 Å, and one H atom has moved 1.0 Å off its site.", "Formation energy, not settled: 2.55 eV with the Fermi level in mid-gap (2.55 eV at the valence-band top and 2.55 eV at the conduction-band bottom), with chemical potentials, counted from the elements at 0 K, of −1.57 eV for P and −0.09 eV for N, in equilibrium with elemental C, solid C₃H₆N₆, solid (NH₄)₂S₅ from the Materials Project, solid (NH₄)₂S from OQMD and solid PN₃H₆S from the Materials Project. By these energies the crystal can't form from H₂ and N₂ at 1000 K and 1 bar (−0.71 eV for H and −1.03 eV for N), so, of the growths that its competing phases allow, the one that needs the least of those gases is taken, whether or not it is the best. These energies put the crystal 216 meV per atom above its competing phases of other formulas, so it is taken as level with them, which narrows the chemical potentials' range or fixes them.", "At a charge of +2 and −2 at least one starting structure didn't settle, or rearranged the whole cell, and is left out. It didn't settle on every site, so a lower one may have been missed."], "on_the_method": {"known_error": "This sort of defect wasn't checked systematically, but donors' levels deeper than 0.1 eV were 0.4 eV from measured ones on average, and anion vacancies' 0.6 eV; formation energies were 0.5 eV off for Schottky and Frenkel pairs, nearly all in halides, and a like calculation of neutral oxygen vacancies was 0.8 eV off."}}, "run_times": {"this_property": ["Our DFT code, r²SCAN single point, 2 runs (50 atoms): 9 s (24 k-points) and 13 s (80 k-points) on 16 vCPUs (AMD EPYC).", "Our DFT code, r²SCAN single point with band energies, 4 runs (50 atoms): from 9 s (45 k-points, bands at 4 k-points) to 25 s (24 k-points, bands at 93 k-points) on 16 vCPUs (AMD EPYC), summing to 61 s.", "Our DFT code, HSE06 single point with band energies (50 atoms, 12 k-points, bands at 3 k-points): 2.4 min on 16 vCPUs (AMD EPYC).", "Our DFT code, r²SCAN DFPT Γ-point phonons, permittivity and Born charges with their ground state (50 atoms, 24 k-points, further k-points of its own for the field's response): 99 s on 16 vCPUs (AMD EPYC).", "pydefect, finite-size charge corrections, 17 runs: 2 s each on 4 vCPUs (Intel Xeon), summing to 34 s.", "Its runs, timed or not, include those on the perfect crystal, and any on an element, but not those behind its hull of competing phases."]}}